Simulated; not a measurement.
{"formula": "Ca2NiIr2", "space_group": "Immm", "property": "optical response and colour of a metal", "method": {"name": "r²SCAN", "program": "dft", "known_error": "In our tests on 21 metals, its reflectance near 633 nm missed the measured one by 4 percentage points in the median, but by 19 to 28 in copper, TiN and AuAl₂, and in an earlier test by 38 in VN."}, "notes": ["The spectrum is that of independent particles, without local fields or spin–orbit coupling. The free electrons' damping isn't calculated, but taken as 0.1 eV. The transitions between bands are smeared by 0.1 eV, and their lifetimes, which would smooth peaks and dips, are left out.", "The lowest plasmon is taken as the first energy at which ε₁ rises through zero with an ε₂ under 2, or under 5 if that zero is sharp. The strongest peak of energy loss can lie far higher. Over 8 eV ε₁ often grazes zero, so the plasmon can be many eV wide, and another zero could have counted. Its energy hasn't been tested against measurement."], "structure": {"cell": {"a": 4.386, "b": 4.96, "c": 9.051}, "sites": [["Ca", "4i", 0, 0, 0.3063], ["Ni", "2b", 0, 0.5, 0.5], ["Ir", "4g", 0, 0.2535, 0]], "relaxed_in": "r²SCAN", "starting_structure": "a calculated one from the Alexandria database"}, "values": {"unscreened_plasma_energy_of_free_electrons_eV": 5.6, "least_unscreened_plasma_energy_over_polarisations_eV": 1.36, "polarisation_of_plasmon_and_onset": "along b", "lowest_plasmon_eV": 9.43, "interband_onset_eV": null, "reflectance_percent": {"450 nm": 49, "550 nm": 49, "633 nm": 52, "650 nm": 52}, "permittivity_at_633_nm": {"ε1": -1.6, "ε2": 12}, "interband_ε2": {"0.5 eV": 8.8, "0.75 eV": 16, "1 eV": 17, "1.25 eV": 16, "1.5 eV": 14, "2 eV": 12, "3 eV": 11, "5 eV": 7.3}, "plasmonic_quality_−ε1/ε2_at_633_nm": 0.13, "colour_CIELAB": {"L*": 76, "a*": 3, "b*": 1, "C*": 3}, "sunlight_absorbed_by_an_opaque_piece_percent": 45, "daylight_through_a_10_nm_film_percent": 30, "width_of_hyperbolic_range_eV": 0.63, "absorption_of_a_small_sphere_in_water_um2_per_um3": {"400 to 700 nm": 14, "700 to 1350 nm": 5.4}, "mean_interband_ε2_from_800_to_2500_nm": 15}, "ground_state": {"method": "r²SCAN", "program": "dft", "energy_above_hull_meV_per_atom": 34, "magnetic_order": "none"}, "notes_on_the_results": {"notes": ["A reflectance is a flat surface's at normal incidence, and the colour is that of its mirror reflection in daylight. They and ε are means over polarisations. The film is free-standing, and the sunlight is AM1.5G. The sphere is far smaller than the wavelength, and a value for a range is a mean over photon energy.", "The crystal is so anisotropic that the film is calculated from the whole tensor of ε, and not from its mean. The film's value is the daylight that passes through flat grains which are much wider than the wavelength, averaged over all their orientations, for unpolarised light that falls face on. A single crystal 10 nm thick would pass 26 to 36%, depending on its orientation. A film whose grains are far smaller than its thickness would pass 31%, by Bruggeman's effective medium. We haven't tested either model of the grains against a measured film, and grains of a size between them can give a value outside both.", "The free electrons' plasma energy is 5.60 eV (5.4 along a, 7.9 along b and 1.4 along c). The plasmon is given for light polarised along b, where the crystal conducts best. With the transitions between bands, the lowest plasmon lies at 9.43 eV, where that polarisation's ε₁ rises through zero and ε₂, with the free electrons' part, is 1.2.", "Up to 8 eV, the mean ε₂ of the transitions between bands has a local peak of 17 at 1.0 eV. For light polarised along b, the ε₂ of the transitions between bands is already over 1 at 0.3 eV, the lowest energy that is looked at, so no onset is given. A clear window, in which it stays under 1 just above the plasmon, is looked for only where the plasmon lies under 5 eV.", "At 633 nm, by axis, ε is 0.25 + 14i along a, −17 + 17i along b and 13 + 5.8i along c. Depending on the polarisation, it reflects 47% along a, 74% along b and 34% along c, a contrast of 40 points.", "The absorption of a small sphere of it in water has no strong, clear peak between 0.5 and 5 eV, but rises to 70 μm² per μm³ by 5 eV. The sphere's plasmon needs ε₁ near −3.5 and a small ε₂.", "From 0.48 eV to 1.11 eV the crystal is hyperbolic: ε₁ is negative for one polarisation and positive for another, and in both larger in size than ε₂. The loss matters least at 0.64 eV, where ε is −55 + 23i along a, −116 + 44i along b and 11 + 4.1i along c. Its lower end is set by the positive ε₁, and just beyond it ε is 4.5 + 4.9i along c. Its upper end is set by the negative ε₁, and just beyond it ε is −14 + 14i along a."]}, "run_times": {"this_property": ["r²SCAN single point with independent-particle optics (5 atoms, 600 k-points, 91 bands, k·p interpolation between the k-points): 64 s on 4 vCPUs (AMD EPYC)."]}}